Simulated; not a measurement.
{"defect": "Si in place of C (an antisite)", "place": "3.2 Å into the 4H-SiC from interface 2, the C face, (000-1), of 4H-SiC under Al₂O₃", "stack": "Al₂O₃ on 4H-SiC(0001)", "series": ["Si on the C site of 4H-SiC in a stack of Al₂O₃ on 4H-SiC(0001), by its depth at interface 2, the C face, (000-1), of 4H-SiC under Al₂O₃"], "model": "The clean cell has 285 atoms and is 11.1 × 11.1 Å in the plane. It repeats 12 Å of 4H-SiC and 12 Å of amorphous Al₂O₃, with no vacuum. The cell is a periodic stack of 12 Å of 4H-SiC(0001), at its own r²SCAN lattice in the plane, and 12 Å of amorphous Al₂O₃, of about 3.1 g/cm³. The channel's two faces have 13 Si–O, 7 C–Al, 6 C–O, 2 C–H and 2 Si–H bonds. The film has just enough oxygen to close every shell. The learned potentials NEP89 and PET-MAD melted the film and cooled it over about 90 ps, with restraints that kept the faces' chosen bonds, the layers and a small dipole, and kept it from crystallising. It was chosen from several such quenches for a clean gap and a weak field in the channel, in r²SCAN. r²SCAN made and undid 12 defects in it, to let it settle, and relaxed its atoms and its period. A real interface has many local structures, and this is only one model. The disorder of so small a cell leaves a built-in field of about 0.9 V/nm in the film, in HSE06, which shifts its levels with depth.", "method": "Plane-wave PAW DFT in our DFT code, with waves that fade out about a cutoff of 510 eV and end at 561, the one k-point (¼, ¼, ¼) and 0.01 eV of Gaussian smearing. The meta-GGA r²SCAN and the screened hybrid HSE06 each relaxed all the atoms, at a fixed lattice. The learned potential PET-MAD, which knows no charge, relaxed 50 starts near this site and proposed 10 forms. Rough neutral single points, and then the relaxed states' orbitals, suggested which charges could be stable with the Fermi level between about -0.2 and 3.2 eV on HSE06's scale below. No charge past ±4 was tried, nor past ±2 in a cell that differs from the clean one only by an O atom or an added H. r²SCAN relaxed the likeliest forms, and some that were built by rule, with the charge +4, +3, +2, +1, 0, −1 or −2. In each charge that it held, it also relaxed any new form among the lowest two that another learned potential found from those forms and 32 or more distortions. That search had two rounds, whose starts and forms are counted together, repeats included. The second had more and other distortions, and handed up to twice as many forms to r²SCAN. HSE06 relaxed the lowest of them and further starts, with the charge +2, +1, 0, −1 or −2. Each charge's lowest state was then solved again, in every functional, with a free spin and a search for lower electronic states. A charge counts only if it stays at the defect. Its periodic images are removed by this study's own solution of Komsa and Pasquarello's model, with a Gaussian charge and a fitted dipole between layers of calculated permittivity, lined up at the far atoms. As a check, HSE06 relaxed each state again in a cell of twice the area, without that search. A layer's band edges are calculated apart, in the same functional on a k-mesh, and lined up by the potential at its inner atoms. They are the bulk material's, and lack a thin layer's confinement, though a monolayer's are those of the lone sheet. A crystal's have r²SCAN's shift from spin–orbit coupling, which nothing else has, and a glass's lie in the tails of its bands. No energy has vibrations or temperature.", "known_errors": "Against 10 measured levels of dangling bonds at Si and SiC under SiO₂, HSE06 was 0.58 eV off on average (28% of the gap). That failed our check, as it did no better between like cases than predicting no change. On Si its +1/0 levels were on average 0.31 eV too low (28%), and its 0/−1 levels 0.13 eV too high (12%). On SiC those of a C adatom over a second-layer C, which may not be the measured centre, were 2.01 eV too high (62%). On the hollow site, which was tried afterwards, its +1/0 level was 0.43 eV too low (13%), and its 0/−1 level 0.92 eV too high (28%). Against 46 measured levels of main-group defects in bulk crystals, placed in the middle of such stacks' channels, HSE06 gave a value for 43, and was 0.13 eV off on average (7% of the gap). That missed our marks, but beat predicting no change between like cases. Against 24 measured levels of transition metals placed likewise, HSE06 was 0.18 eV off on average (13% of the gap). That passed our check. Against 9 measured levels in insulators, which are less surely assigned, HSE06 gave a value for 7, and was 0.54 eV off on average (8% of the insulator's calculated gap), mostly too low. That missed our marks, but beat predicting no change between like cases. Against 36 measured valence offsets at insulators, HSE06 was 0.73 eV off on average (36% of their size), mostly too low. That missed our marks, but beat predicting no change between like cases. HSE06's isotropic hyperfine couplings were a median of 22% from 9 measured ones. That missed our marks, but beat predicting no change between like cases. This stack's HSE06 barrier for holes from 4H-SiC into amorphous Al₂O₃, at its (0001) face, is 0.25 eV (14%) under one laboratory's measurement. This stack's HSE06 barrier for electrons from 4H-SiC into amorphous Al₂O₃, at its (0001) face, is 0.89 eV (57%) under one laboratory's measurement. A 4×4 k-mesh moved r²SCAN's formation energies of seven defects by up to 0.03 eV (about 1%) in a stack on Si that is 12 Å wide, and a Si vacancy's by 0.18 eV (about 5%) in one of 11 Å. The search for forms had one round unless the method says two, and it can miss a lower one, above all in a glass. After one round, a harder search put some charge over 0.1 eV lower in r²SCAN in 18 of 70 random defects, by 0.55 eV on average (19% of those formation energies) and up to 1.3. After two, a third round did so in 8 of 50 others, by 0.47 eV on average (23% of those formation energies) and up to 1.0. A state with fewer than two unpaired electrons had our DFT code's light search for lower electronic states, and its standard one lowered none of 180 such states. In 139 defects, VASP's r²SCAN levels on the same structures differed by 0.02 eV on average (0.8% of the first layer's HSE06 gap).", "notes": ["In HSE06 the conduction band of amorphous Al₂O₃ reaches into the gap of 4H-SiC, to 2.92 eV, so a level or a Fermi level over that lies in that band.", "At a level outside the gap of 4H-SiC, one of the two charges would in time give its carrier to those bands. It stays at the defect here, since this thin cell's gap is wider or its own atoms hold it."], "conventions": "Edges, levels and orbitals count from each functional's own valence edge of 4H-SiC, where that layer comes nearest to the defect. A formation energy has the Fermi level there, and exchanges atoms with Si and graphite. A solid element has its r²SCAN structure, a dense k-mesh, and no spin unless it's Cr, Mn, Fe, Co or Ni. Atoms keep their numbers in the clean stack. The near atoms' places count from the defect's centre, with z across the layers. Each is at its periodic image nearest that, so a bond may cross the cell's edge. An IAO charge is an atom's charge in our DFT code's intrinsic atomic orbitals. A distortion includes any shift of whole layers against each other, which so small a cell can exaggerate.", "the_site_in_the_clean_stack_in_HSE06": {"atoms": [{"atom": "C38", "bonds_angstrom": ["Si 1.889", "Si 1.896", "Si 1.902", "Si 1.937"], "bond_angles_degrees": [107.7, 107.9, 108.0, 110.2, 111.1, 111.8], "iao_charge": -1.04}]}, "band_edges_eV": {"HSE06": {"4H-SiC": {"valence": 0.0, "conduction": 3.13}, "amorphous Al₂O₃": {"valence": -2.51, "conduction": 2.92}}, "HISS": {"4H-SiC": {"valence": 0.0, "conduction": 3.67}, "amorphous Al₂O₃": {"valence": -2.84, "conduction": 3.67}}, "TASK": {"4H-SiC": {"valence": 0.0, "conduction": 2.96}, "amorphous Al₂O₃": {"valence": -2.33, "conduction": 3.79}}, "r²SCAN": {"4H-SiC": {"valence": 0.0, "conduction": 2.6}, "amorphous Al₂O₃": {"valence": -2.08, "conduction": 2.29}}, "G₀W₀ from HSE06, in the bulk crystal, on HSE06's scale, with no like correction to the defect's levels": {"known_error": "G₀W₀'s edges aren't shown to be better than the hybrids'. It has no vertex terms or vibrations, its gap of Si is 1.41 eV, or 26% over the 1.12 measured at room temperature, and a start from r²SCAN made seven crystals' gaps 6 to 15% narrower.", "4H-SiC": {"valence": -0.68, "conduction": 3.01}}}, "lowest held charges as the Fermi level rises through the gap of 4H-SiC": {"HSE06": ["+1", "0", "−2"], "HISS": ["+1", "0", "−2"], "TASK": ["+1", "0", "−2"], "r²SCAN": ["+1", "0", "−2"]}, "charge_transition_levels": [{"charges": "+2/+1", "eV": {"HSE06": -0.18, "HISS": -0.17, "TASK": -0.34, "r²SCAN": -0.22}, "against 4H-SiC": {"under the valence edge": ["HSE06", "HISS", "TASK", "r²SCAN"]}, "in_HSE06": {"both_charges_can_be_the_lowest": true, "mass_weighted_distortion_angstrom_root_u": 0.8, "from the edges of 4H-SiC, eV": {"over_valence": -0.18, "under_conduction": 3.31}, "from the edges of amorphous Al₂O₃, eV": {"over_valence": 2.33, "under_conduction": 3.1}, "at the fixed atoms of charge +2": {"vertical_level_eV": 0.1, "relaxation_energy_eV": 0.28}, "at the fixed atoms of charge +1": {"vertical_level_eV": -0.31, "relaxation_energy_eV": 0.13}, "eV in a cell of twice the area": -0.17}}, {"charges": "+1/0", "eV": {"HSE06": 0.35, "HISS": 0.49, "TASK": 0.11, "r²SCAN": 0.15}, "against 4H-SiC": {"in the gap": ["HSE06", "HISS", "TASK", "r²SCAN"]}, "in_HSE06": {"both_charges_can_be_the_lowest": true, "mass_weighted_distortion_angstrom_root_u": 0.9, "from the edges of 4H-SiC, eV": {"over_valence": 0.35, "under_conduction": 2.78}, "from the edges of amorphous Al₂O₃, eV": {"over_valence": 2.86, "under_conduction": 2.57}, "at the fixed atoms of charge +1": {"vertical_level_eV": 0.74, "relaxation_energy_eV": 0.38}, "at the fixed atoms of charge 0": {"vertical_level_eV": 0.06, "relaxation_energy_eV": 0.29}, "eV in a cell of twice the area": 0.33}}, {"charges": "0/−1", "eV": {"HSE06": 2.93, "HISS": 3.42, "TASK": 2.32, "r²SCAN": 2.35}, "against 4H-SiC": {"in the gap": ["HSE06", "HISS", "TASK", "r²SCAN"]}, "in_HSE06": {"both_charges_can_be_the_lowest": false, "mass_weighted_distortion_angstrom_root_u": 9.0, "note": "The two charges differ in their bonds, so the distortion and any relaxation energy include that rebonding, which may have a barrier.", "from the edges of 4H-SiC, eV": {"over_valence": 2.93, "under_conduction": 0.2}, "from the edges of amorphous Al₂O₃, eV": {"over_valence": 5.45, "under_conduction": -0.01}, "at the fixed atoms of charge −1": {"vertical_level_eV": 1.15, "relaxation_energy_eV": 1.79}, "eV in a cell of twice the area": 2.91}}, {"charges": "0/−2", "eV": {"HSE06": 2.39, "HISS": 2.81, "TASK": 2.0, "r²SCAN": 1.95}, "against 4H-SiC": {"in the gap": ["HSE06", "HISS", "TASK", "r²SCAN"]}, "in_HSE06": {"both_charges_can_be_the_lowest": true, "mass_weighted_distortion_angstrom_root_u": 12.2, "note": "The two charges differ in their bonds, so the distortion and any relaxation energy include that rebonding, which may have a barrier.", "from the edges of 4H-SiC, eV": {"over_valence": 2.39, "under_conduction": 0.74}, "from the edges of amorphous Al₂O₃, eV": {"over_valence": 4.91, "under_conduction": 0.53}, "eV in a cell of twice the area": 2.45}}, {"charges": "−1/−2", "eV": {"HSE06": 1.85, "HISS": 2.2, "TASK": 1.67, "r²SCAN": 1.56}, "against 4H-SiC": {"in the gap": ["HSE06", "HISS", "TASK", "r²SCAN"]}, "in_HSE06": {"both_charges_can_be_the_lowest": false, "mass_weighted_distortion_angstrom_root_u": 7.2, "note": "The two charges differ in their bonds, so the distortion and any relaxation energy include that rebonding, which may have a barrier.", "from the edges of 4H-SiC, eV": {"over_valence": 1.85, "under_conduction": 1.29}, "from the edges of amorphous Al₂O₃, eV": {"over_valence": 4.36, "under_conduction": 1.08}, "at the fixed atoms of charge −1": {"vertical_level_eV": 3.27, "relaxation_energy_eV": 1.42}, "at the fixed atoms of charge −2": {"vertical_level_eV": 1.04}, "eV in a cell of twice the area": 1.99}}], "U = E(q+1) + E(q−1) − 2E(q), in eV, by q": {"+1": {"HSE06": 0.53, "HISS": 0.66, "TASK": 0.45, "r²SCAN": 0.37}, "0": {"HSE06": 2.58, "HISS": 2.93, "TASK": 2.21, "r²SCAN": 2.2}, "−1": {"HSE06": -1.09, "HISS": -1.22, "TASK": -0.65, "r²SCAN": -0.79}}, "charge_states": [{"charge": "+2", "formation_energy_eV": {"HSE06": 3.26, "HISS": 3.17, "r²SCAN": 3.63}, "in_HSE06": {"net_spin_moment_mu_B": 0, "atoms": [{"atom": "Si286", "bonds_angstrom": {"Si54": 2.193, "Si23": 2.198, "Si50": 2.202, "Si53": 2.354}, "bond_angles_degrees": [100.2, 101.7, 108.4, 110.7, 116.7, 116.9], "iao_charge": -0.04}], "new_bonds_angstrom": {"Si23–Si286": 2.2, "Si50–Si286": 2.2, "Si53–Si286": 2.35, "Si54–Si286": 2.19}, "largest_move_of_a_host_atom_angstrom": {"within 5 Å": 0.39, "beyond": 0.13}, "localised_orbitals": [{"eV": -0.02, "spin": "both", "filling": 0.0, "share_on_the_near_atoms": 0.67, "largest_shares": {"Si286": 0.19, "Si53": 0.1, "C41": 0.06, "C34": 0.06}}], "included_correction_for_periodic_images_eV": 0.37, "near_atoms_angstrom": {"Si286": [-0.05, 0.06, -0.05], "Si50": [-1.91, -0.6, 0.94], "Si54": [0.57, 1.96, 0.85], "Si23": [0.0, -0.07, -2.24], "Si53": [1.48, -1.45, 0.91], "C34": [-2.98, 0.74, 0.14], "C41": [3.0, -0.74, 0.15], "C37": [0.85, -2.97, 0.11], "C7": [-1.33, 1.31, -2.48], "C11": [1.8, 0.43, -2.49], "C39": [-0.85, 3.01, 0.14], "C33": [-2.17, -2.27, 0.21], "C42": [2.24, 2.27, 0.08], "C6": [-0.46, -1.86, -2.56], "C68": [1.31, -1.25, 2.72], "C69": [0.46, 1.76, 2.71], "C65": [-1.72, -0.51, 2.76]}}, "change of HSE06's formation energy in a cell of twice the area, eV": 0.0}, {"charge": "+1", "formation_energy_eV": {"HSE06": 3.08, "HISS": 3.01, "r²SCAN": 3.41}, "in_HSE06": {"net_spin_moment_mu_B": 1, "atoms": [{"atom": "Si286", "bonds_angstrom": {"Si54": 2.184, "Si50": 2.189, "Si23": 2.199, "Si53": 2.265}, "bond_angles_degrees": [102.6, 103.7, 107.2, 111.6, 115.2, 115.3], "iao_charge": -0.13}], "new_bonds_angstrom": {"Si23–Si286": 2.2, "Si50–Si286": 2.19, "Si53–Si286": 2.27, "Si54–Si286": 2.18}, "largest_move_of_a_host_atom_angstrom": {"within 5 Å": 0.37, "beyond": 0.11}, "hirshfeld_spins": {"Si286": 0.21, "Si53": 0.12, "C41": 0.06, "C34": 0.06}, "hyperfine_couplings_MHz": [{"atom": "Si286", "isotope": "Si-29", "isotropic": -5.3, "principal_values": [-92.5, 37.8, 38.8]}, {"atom": "Si53", "isotope": "Si-29", "isotropic": -4.7, "principal_values": [-49.2, 17.2, 17.9]}, {"atom": "C34", "isotope": "C-13", "isotropic": 18.6, "principal_values": [10.8, 10.9, 34.0]}, {"atom": "C41", "isotope": "C-13", "isotropic": 14.6, "principal_values": [6.2, 6.5, 31.0]}], "localised_orbitals": [{"eV": 0.53, "spin": "down", "filling": 0.0, "share_on_the_near_atoms": 0.73, "largest_shares": {"Si286": 0.21, "Si53": 0.12, "C41": 0.06, "C34": 0.06}}], "included_correction_for_periodic_images_eV": 0.09, "near_atoms_angstrom": {"Si286": [-0.02, 0.03, -0.02], "Si50": [-1.91, -0.57, 0.91], "Si54": [0.54, 1.95, 0.84], "Si23": [0.0, -0.06, -2.22], "Si53": [1.46, -1.42, 0.89], "C7": [-1.33, 1.29, -2.47], "C11": [1.8, 0.43, -2.49], "C34": [-3.02, 0.75, 0.15], "C37": [0.87, -3.0, 0.12], "C41": [3.03, -0.76, 0.16], "C33": [-2.16, -2.27, 0.22], "C39": [-0.86, 3.02, 0.14], "C42": [2.23, 2.26, 0.09], "C6": [-0.46, -1.86, -2.55], "C69": [0.46, 1.76, 2.71], "C68": [1.31, -1.25, 2.72], "C65": [-1.73, -0.5, 2.76]}}, "change of HSE06's formation energy in a cell of twice the area, eV": 0.01}, {"charge": "0", "formation_energy_eV": {"HSE06": 3.43, "HISS": 3.5, "r²SCAN": 3.55}, "in_HSE06": {"net_spin_moment_mu_B": 0, "atoms": [{"atom": "Si286", "bonds_angstrom": {"Si50": 2.165, "Si54": 2.168, "Si53": 2.179, "Si23": 2.194}, "bond_angles_degrees": [105.6, 105.7, 105.8, 111.8, 113.5, 113.7], "iao_charge": -0.26}], "new_bonds_angstrom": {"Si23–Si286": 2.19, "Si50–Si286": 2.16, "Si53–Si286": 2.18, "Si54–Si286": 2.17}, "largest_move_of_a_host_atom_angstrom": {"within 5 Å": 0.35, "beyond": 0.1}, "localised_orbitals": [{"eV": 0.25, "spin": "both", "filling": 1.0, "share_on_the_near_atoms": 0.59, "largest_shares": {"Si286": 0.14, "Si53": 0.08, "C34": 0.05, "C41": 0.05}}], "included_correction_for_periodic_images_eV": 0.0, "near_atoms_angstrom": {"Si286": [0.0, 0.0, 0.0], "Si50": [-1.9, -0.53, 0.89], "Si54": [0.51, 1.95, 0.81], "Si53": [1.45, -1.39, 0.85], "Si23": [0.0, -0.06, -2.19], "C7": [-1.32, 1.28, -2.47], "C11": [1.81, 0.42, -2.48], "C33": [-2.15, -2.25, 0.22], "C34": [-3.06, 0.76, 0.15], "C42": [2.22, 2.25, 0.09], "C37": [0.89, -3.03, 0.13], "C39": [-0.87, 3.04, 0.14], "C41": [3.07, -0.78, 0.17], "C6": [-0.45, -1.86, -2.54], "C69": [0.46, 1.76, 2.7], "C68": [1.32, -1.26, 2.72], "C65": [-1.73, -0.5, 2.75]}}, "change of HSE06's formation energy in a cell of twice the area, eV": -0.01, "higher_forms_without_the_electronic_search": {"r²SCAN": [{"eV_higher": 0.36, "net_spin_moment_mu_B": 0, "new_bonds_angstrom": {"C7–Si286": 2.01, "Si23–Si286": 2.32, "Si24–O170": 1.77, "Si50–Si286": 2.17, "Si53–Si286": 2.31, "Si54–Si286": 2.17, "O170–Al244": 1.88}, "broken_bonds_angstrom": {"C7–O170": 2.37}}, {"eV_higher": 0.7, "net_spin_moment_mu_B": 0, "new_bonds_angstrom": {"C7–Si286": 1.93, "Si23–O170": 1.76, "Si50–Si286": 2.18, "Si53–Si286": 2.29, "Si54–Si286": 2.18, "O170–Al270": 1.89}, "broken_bonds_angstrom": {"C7–O170": 2.54}}]}}, {"charge": "−1", "formation_energy_eV": {"HSE06": 6.37, "HISS": 6.92, "r²SCAN": 5.91}, "in_HSE06": {"net_spin_moment_mu_B": 1, "atoms": [{"atom": "Si286", "bonds_angstrom": {"C7": 1.92, "Si50": 2.182, "Si54": 2.183, "Si53": 2.29}, "bond_angles_degrees": [98.3, 98.7, 99.3, 99.8, 105.2, 150.0], "iao_charge": 0.06}, {"atom": "Si23", "bonds_angstrom": {"C7": 1.807, "C6": 1.862, "C11": 1.906}, "bond_angles_degrees": [109.4, 111.3, 119.6], "iao_charge": 0.84, "iao_charge_in_the_clean_stack": 1.03}, {"atom": "C7", "bonds_angstrom": {"Si23": 1.807, "Si19": 1.897, "Si286": 1.92, "Si24": 1.953}, "bond_angles_degrees": [86.7, 104.6, 113.0, 113.8, 115.0, 123.3], "iao_charge": -0.97, "iao_charge_in_the_clean_stack": -0.56}, {"atom": "O170", "bonds_angstrom": {"Al207": 1.702, "Si24": 1.776, "Al244": 1.869}, "bond_angles_degrees": [96.2, 101.5, 130.7], "iao_charge": -0.94, "iao_charge_in_the_clean_stack": -0.65}], "new_bonds_angstrom": {"C7–Si286": 1.92, "Si24–O170": 1.78, "Si50–Si286": 2.18, "Si53–Si286": 2.29, "Si54–Si286": 2.18, "O170–Al244": 1.87}, "broken_bonds_angstrom": {"C7–O170": 2.42}, "largest_move_of_a_host_atom_angstrom": {"within 5 Å": 0.97, "beyond": 0.74}, "hirshfeld_spins": {"Si23": 0.35, "Al270": 0.1, "O206": 0.07, "Al246": 0.06}, "hyperfine_couplings_MHz": [{"atom": "Si23", "isotope": "Si-29", "isotropic": -208.3, "principal_values": [-307.0, -159.2, -158.7]}, {"atom": "Al270", "isotope": "Al-27", "isotropic": 55.2, "principal_values": [48.4, 48.9, 68.3]}, {"atom": "C11", "isotope": "C-13", "isotropic": 48.0, "principal_values": [42.1, 42.7, 59.1]}, {"atom": "O206", "isotope": "O-17", "isotropic": -33.1, "principal_values": [-55.3, -22.2, -21.9]}], "localised_orbitals": [{"eV": 0.57, "spin": "down", "filling": 1.0, "share_on_the_near_atoms": 0.63, "largest_shares": {"Si286": 0.18, "Si53": 0.07, "Si54": 0.07, "C39": 0.06}}, {"eV": 1.36, "spin": "up", "filling": 1.0, "share_on_the_near_atoms": 0.6, "largest_shares": {"Si23": 0.26, "Al270": 0.08, "C7": 0.07, "O206": 0.06}}, {"eV": 3.28, "spin": "down", "filling": 0.0, "share_on_the_near_atoms": 0.53, "largest_shares": {"Si23": 0.29, "Al270": 0.08, "O206": 0.06, "C11": 0.05}}], "included_correction_for_periodic_images_eV": 0.08, "near_atoms_angstrom": {"Si286": [-0.16, 0.18, -0.19], "Si53": [1.37, -1.28, 0.69], "Si50": [-1.91, -0.49, 0.92], "C7": [-1.04, 0.94, -1.71], "Si54": [0.49, 2.01, 0.81], "Si23": [0.03, -0.11, -2.72], "C33": [-2.15, -2.21, 0.23], "C37": [0.89, -2.98, 0.11], "C11": [1.84, 0.45, -2.51], "C41": [3.05, -0.73, 0.13], "C68": [1.27, -1.19, 2.62], "C42": [2.23, 2.28, 0.11], "C6": [-0.41, -1.91, -2.54], "C34": [-3.1, 0.79, 0.24], "C39": [-0.87, 3.1, 0.13], "C69": [0.45, 1.8, 2.7], "C65": [-1.74, -0.47, 2.77], "Si19": [-2.93, 0.74, -1.64], "Si24": [-0.76, 2.86, -1.92], "O170": [-0.93, 2.41, -3.63], "Al244": [0.65, 3.1, -4.35], "Al207": [-1.96, 3.02, -4.84]}}, "change of HSE06's formation energy in a cell of twice the area, eV": -0.03, "higher_forms_without_the_electronic_search": {"r²SCAN": [{"eV_higher": 0.21, "net_spin_moment_mu_B": 1, "new_bonds_angstrom": {"Si23–Si286": 2.21, "Si24–O170": 1.81, "Si50–Si286": 2.17, "Si53–Si286": 2.18, "Si54–Si286": 2.17, "O170–Al244": 1.83, "Al207–O212": 2.02}, "broken_bonds_angstrom": {"C7–O170": 2.38, "Si24–C39": 2.33, "Al183–O212": 2.31}}, {"eV_higher": 0.61, "net_spin_moment_mu_B": 1, "new_bonds_angstrom": {"Si23–Si286": 2.27, "Si50–Si286": 2.17, "Si53–Si286": 2.19, "Si54–Si286": 2.18, "O170–Al270": 2.12}}]}}, {"charge": "−2", "formation_energy_eV": {"HSE06": 8.21, "HISS": 9.12, "r²SCAN": 7.46}, "in_HSE06": {"net_spin_moment_mu_B": 0, "atoms": [{"atom": "Si286", "bonds_angstrom": {"C7": 1.898, "Si54": 2.178, "Si50": 2.179, "Si53": 2.287}, "bond_angles_degrees": [98.4, 98.8, 99.4, 99.7, 105.2, 149.9], "iao_charge": 0.09}, {"atom": "C7", "bonds_angstrom": {"Si23": 1.846, "Si286": 1.898, "Si19": 1.903, "Si24": 1.927}, "bond_angles_degrees": [87.8, 104.6, 113.4, 114.1, 114.8, 121.9], "iao_charge": -0.99, "iao_charge_in_the_clean_stack": -0.56}, {"atom": "O170", "bonds_angstrom": {"Al207": 1.735, "Si24": 1.938, "Al244": 1.973, "Al270": 1.992}, "bond_angles_degrees": [93.9, 95.9, 96.1, 96.8, 124.1, 136.4], "iao_charge": -0.91, "iao_charge_in_the_clean_stack": -0.65}, {"atom": "O178", "bonds_angstrom": {"Al207": 1.748, "Al249": 1.851, "Al251": 1.902}, "bond_angles_degrees": [94.7, 119.2, 140.4], "iao_charge": -0.89, "iao_charge_in_the_clean_stack": -0.9}, {"atom": "Al183", "bonds_angstrom": {"O282": 1.796, "O252": 1.797, "O276": 1.817, "O212": 1.826}, "bond_angles_degrees": [83.3, 87.6, 92.2, 112.9, 139.6, 153.0], "iao_charge": 1.38, "iao_charge_in_the_clean_stack": 1.34}, {"atom": "O220", "bonds_angstrom": {"Al195": 1.723, "Al254": 1.738}, "bond_angles_degrees": [135.9], "iao_charge": -0.94, "iao_charge_in_the_clean_stack": -0.88}, {"atom": "Al270", "bonds_angstrom": {"O282": 1.81, "O206": 1.858, "O236": 1.939, "O170": 1.992, "Si23": 2.375}, "iao_charge": 1.04, "iao_charge_in_the_clean_stack": 1.33}], "new_bonds_angstrom": {"C7–Si286": 1.9, "Si23–Al270": 2.37, "Si24–O170": 1.94, "Si50–Si286": 2.18, "Si53–Si286": 2.29, "Si54–Si286": 2.18, "O170–Al244": 1.97, "O170–Al270": 1.99, "Al176–O282": 2.27, "O178–Al251": 1.9}, "broken_bonds_angstrom": {"C7–O170": 2.48, "O178–Al183": 2.71, "O220–Al270": 3.27}, "largest_move_of_a_host_atom_angstrom": {"within 5 Å": 1.08, "beyond": 0.99}, "localised_orbitals": [{"eV": 1.32, "spin": "both", "filling": 1.0, "share_on_the_near_atoms": 0.58, "largest_shares": {"Si23": 0.18, "Al270": 0.13, "C7": 0.09, "Si286": 0.08}}], "included_correction_for_periodic_images_eV": 0.19, "near_atoms_angstrom": {"Si286": [-0.17, 0.19, -0.18], "Si53": [1.36, -1.28, 0.69], "Si50": [-1.92, -0.48, 0.94], "C7": [-1.05, 0.94, -1.68], "Si54": [0.48, 2.01, 0.82], "Si23": [0.02, -0.12, -2.75], "C33": [-2.17, -2.2, 0.25], "C37": [0.89, -2.99, 0.13], "C11": [1.83, 0.44, -2.5], "C41": [3.04, -0.74, 0.14], "C68": [1.26, -1.19, 2.63], "C6": [-0.41, -1.91, -2.47], "C42": [2.21, 2.28, 0.1], "C34": [-3.11, 0.78, 0.26], "C39": [-0.88, 3.1, 0.14], "C69": [0.44, 1.8, 2.71], "C65": [-1.75, -0.47, 2.79], "Si19": [-2.94, 0.73, -1.63], "Si24": [-0.78, 2.84, -1.88], "O170": [-1.03, 2.33, -3.74], "Al270": [-0.82, 0.68, -4.82], "Al244": [0.64, 3.14, -4.4], "O206": [0.77, 1.53, -5.28], "O236": [-1.61, -1.05, -5.22], "Al207": [-2.09, 3.16, -4.83], "O282": [-2.28, 1.4, -5.61], "Al249": [-4.96, 2.09, -4.38], "O178": [-3.8, 3.32, -5.12], "Al195": [1.47, -1.37, -7.0], "O220": [0.48, -0.15, -7.71], "Al183": [-3.13, 1.67, -7.17], "O276": [-3.19, -0.14, -7.36], "O212": [-2.06, 3.08, -7.6], "Al251": [-5.13, 4.66, -5.36], "Al254": [0.74, 1.21, -8.77], "O252": [-4.32, 2.52, -8.22]}}, "change of HSE06's formation energy in a cell of twice the area, eV": 0.11, "higher_forms_without_the_electronic_search": {"r²SCAN": [{"eV_higher": 1.54, "net_spin_moment_mu_B": 0, "new_bonds_angstrom": {"Si23–Al270": 2.61, "Si23–Si286": 2.39, "Si50–Si286": 2.18, "Si53–Si286": 2.2, "Si54–Si286": 2.19, "O170–Al270": 1.9}, "broken_bonds_angstrom": {"O220–Al270": 2.94}}]}}], "to_add_to_HSE06's_formation_energies_eV": {"with Si from 4H-SiC that is in equilibrium with the element C": 0.55, "with C from 4H-SiC that is in equilibrium with the element Si": -0.55}, "charges_tried_and_not_held": {"r²SCAN": {"+4": "a hole lay in the stack's own filled states, wholly or in part", "+3": "a hole lay in the stack's own filled states, wholly or in part"}}, "agreement_of_the_functionals": {"formation_energies_of_one_sign": "5 of 5"}, "levels_in_a_second_code_eV": {"about": "Single points in VASP 6.6.1, at 600 eV in r²SCAN and 450 eV in HSE06, on the same structures, in the lowest of the spins tried and with no test of where the charge lies, with the same correction, and lined up with our DFT code's band edges by the middle of the clean cell's gap.", "r²SCAN": {"+2/+1": -0.23, "+1/0": 0.15, "0/−1": 2.37, "0/−2": 1.96, "−1/−2": 1.55}}, "run_times": ["r²SCAN relaxation in our DFT code, 36 runs (285 atoms): 49 to 965 s each on 16 vCPUs (AMD EPYC, AMD EPYC 9755, Intel Xeon, Intel Xeon 6975P-C).", "search of the defect's forms with the learned potential PET-MAD, 2 runs (285 atoms): 358 to 530 s each on 16 vCPUs (AMD EPYC).", "r²SCAN single point with a search for lower states in our DFT code, 7 runs (285 atoms): 80 to 401 s each on 16 vCPUs (AMD EPYC, AMD EPYC 9755, Intel Xeon, Intel Xeon 6975P-C).", "r²SCAN rough single points on the proposed forms in our DFT code, 2 runs (285 atoms): 20 to 116 s each on 16 vCPUs (AMD EPYC).", "relaxations with a learned potential, and not DFT, 9 runs (285 atoms): 7 to 17 s each on one shared H100.", "HSE06 relaxation in our DFT code, 6 runs (285 atoms): 221 to 1,143 s each on 16 vCPUs (AMD EPYC, AMD EPYC 9755, Intel Xeon).", "HSE06 single point with a search for lower states in our DFT code (285 atoms): 33 s on one H200.", "HSE06 single point with a search for lower states in our DFT code, 12 runs (285 atoms): 415 to 1,204 s each on 32 vCPUs (AMD EPYC, Intel Xeon).", "HISS single point with a search for lower states in our DFT code, 5 runs (285 atoms): 467 to 5,118 s each on 32 vCPUs (AMD EPYC, Intel Xeon).", "HISS single point with a search for lower states in our DFT code (285 atoms): 75 s on one H200.", "TASK single point with a search for lower states in our DFT code, 6 runs (285 atoms): 85 to 175 s each on 16 vCPUs (AMD EPYC).", "HSE06 relaxation in our DFT code, 3 runs (570 atoms): 29 to 110 s each on one H100.", "HSE06 relaxation in our DFT code, 3 runs (570 atoms): 764 to 1,481 s each on 32 vCPUs (AMD EPYC)."]}